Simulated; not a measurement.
{"formula": "LiSc(CN2)2", "space_group": "Pbcn", "property": "electric field gradients and quadrupole couplings", "method": {"name": "r²SCAN", "program": "dft", "known_error": "In our tests on 74 crystals, 83 quadrupole couplings of various elements lay typically 10% from the measured ones, and within 25% four times in five, though small ones can be far off."}, "notes": ["The gradients are for atoms at rest. Vzz is the tensor's principal value of largest size. A coupling is the size of eQVzz/h, for the isotope's tabulated quadrupole moment Q (Stone, IAEA, INDC(NDS)-0833, 2021). A site's number counts its element's sites in the structure's order.", "The remaining notes are on the crystal's structure and ground state.", "The gap in r²SCAN is typically 20 to 30% too narrow, by our tests."], "structure": {"cell": {"a": 9.603, "b": 6.65, "c": 5.756}, "sites": [["Li", "4c", 0, 0.1138, 0.25], ["Sc", "4c", 0, 0.6324, 0.25], ["C", "8d", 0.2511, 0.1205, 0.5843], ["N", "8d", 0.1255, 0.1315, 0.5963], ["N", "8d", 0.1208, 0.3918, 0.072]], "relaxed_in": "r²SCAN", "starting_structure": "a guess, made by putting other elements into another crystal's structure, and relaxing or resizing it with learned potentials"}, "values": {"sites": {"Li": {"Vzz_1e21_V_per_m2": 0.018, "asymmetry": 0.01, "isotope": "7Li", "quadrupole_coupling_size_MHz": 0.018, "highest_NQR_line_MHz": 0.009}, "Sc": {"Vzz_1e21_V_per_m2": 1.37, "asymmetry": 0.28, "Vzz_axis": "along a", "isotope": "45Sc", "quadrupole_coupling_size_MHz": 7.29, "highest_NQR_line_MHz": 1.55}, "C": {"Vzz_1e21_V_per_m2": -4.21, "asymmetry": 0.02}, "N1": {"Vzz_1e21_V_per_m2": 0.7, "asymmetry": 0.75, "isotope": "14N", "quadrupole_coupling_size_MHz": 0.344, "highest_NQR_line_MHz": 0.323}, "N2": {"Vzz_1e21_V_per_m2": 2.29, "asymmetry": 0.2, "isotope": "14N", "quadrupole_coupling_size_MHz": 1.13, "highest_NQR_line_MHz": 0.904}}}, "ground_state": {"method": "r²SCAN", "program": "dft", "energy_above_hull_meV_per_atom": 0, "magnetic_order": "none"}, "run_times": {"this_property": ["r²SCAN single point with electric field gradients (32 atoms, 96 k-points): 9 s on 16 vCPUs (Intel Xeon)."]}}